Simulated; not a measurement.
{"formula": "K2HgSe", "space_group": "Fm-3m", "property": "effective masses", "method": {"name": "r²SCAN+rVV10 without spin–orbit coupling or phonons, as the bare bands' conductivity masses, averaged over each edge's carriers at 300 K", "program": "The DFT code and BoltzTraP2 26.3.1", "known_error": "In our tests against HSE06 with spin–orbit coupling, r²SCAN's mean masses were 8% off for the electrons of 12 semiconductors and 13% off for the holes of nine, which were mostly too light."}, "notes": ["The distance to the next band is the least at one k-point, among the states within 0.1 eV of the edge.", "Spin–orbit coupling on its heavy atoms can change the masses markedly.", "The remaining notes are on the crystal's structure and ground state.", "The gap in r²SCAN+rVV10 is typically 20 to 30% too narrow, by our tests.", "With spin–orbit coupling a gap in r²SCAN+rVV10 is usually too narrow, so it needn't be nearer the real one than the gap without."], "values": {"electron_mass_mₑ": 0.44, "electron_density_of_states_mass_mₑ": 1.1, "effective_density_of_conduction_states_at_300_K_per_cm3": 2.8e+19, "conduction_bottom_at": "L", "distance_to_the_next_conduction_band_eV": 0.65, "hole_mass_mₑ": 0.7, "hole_density_of_states_mass_mₑ": 2.0, "effective_density_of_valence_states_at_300_K_per_cm3": 7.1e+19, "valence_top_at": "L", "distance_to_the_next_valence_band_eV": 0.49}, "structure": {"cell": {"a": 7.853}, "sites": [["K", "8c", 0.25, 0.25, 0.25], ["Hg", "4a", 0, 0, 0], ["Se", "4b", 0.5, 0.5, 0.5]], "relaxed_in": "r²SCAN+rVV10", "starting_structure": "a calculated one from the Alexandria database"}, "ground_state": {"method": "r²SCAN+rVV10", "program": "dft", "energy_above_hull_meV_per_atom": 42, "magnetic_order": "none"}, "run_times": {"this_property": ["r²SCAN+rVV10 single point with band energies, 6 runs (4 atoms, 4×4×4 k-mesh): from 4 s (bands at 22 k-points) to 14 s (bands at 320 k-points) on 4 vCPUs (Intel Xeon), summing to 58 s.", "BoltzTraP2, band interpolation and Boltzmann transport (4 atoms, 2 bands, 504 irreducible k-points): 18 s on 4 vCPUs (Intel Xeon).", "Together these used 5.1 vCPU-minutes."]}}